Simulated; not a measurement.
{"formula": "Rb5LiO2Te", "space_group": "P4/mmm", "property": "point defect", "of": {"defect": "F on Te's site"}, "method": {"name": "r²SCAN+rVV10 supercell at one k-point, searched from several starting structures in PBEsol, corrected for its size, and set against HSE06's band edges", "program": "VASP 6.6.1, with our DFT code for the band edges and the permittivity, and pydefect 0.10.1 for the correction"}, "notes": ["Charges from +1 to −1 were calculated, in a supercell of 54 atoms whose images lie 12.3 Å apart. There, at one mean-value k-point, away from Γ, VASP relaxed ten defect structures with PBEsol, and then, with r²SCAN+rVV10, the best at each charge that the defect held. A relaxation stops, often at its first step in the second functional, once it is predicted to gain under 4 meV more in the first or 8 meV in the second, and that gain is counted. One that runs out of steps may have up to 50 meV left. The size correction (after Kumagai and Oba) uses a static permittivity of 7.4 to 7.7 by axis.", "The remaining notes are on the crystal's structure and ground state.", "Without spin–orbit coupling, a narrow gap in r²SCAN+rVV10 of a compound of Sb, Te, Hg or Tl can be too wide as well as too narrow."], "caution": "Some of these results are doubtful; see the notes after them.", "values": {"host_band_gap_eV": 1.95, "stable_charges": [1, 0], "further_charges_may_be_stable": true, "transition_levels": [{"charges": "+1/0", "above_valence_band_eV": null, "below_conduction_band_eV": null}], "formation_energy_with_fermi_level_at_valence_band_top_eV": {"+1": -0.6, "0": null, "-1": 3.74}, "formation_energy_with_fermi_level_in_mid_gap_eV": 0.38, "growth_for_these_energies": {"favours_the_defect": "most", "chemical_potentials_from_elements_at_0_K_eV": {"F": -5.9, "Te": -3.73}, "in_equilibrium_with": ["the phases into which the crystal would decompose, in its place", "solid Rb₂O from the Materials Project", "solid Rb₆OTe₂ from Alexandria", "solid Rb₉O₂ from the Materials Project", "solid Rb₃TeF from Alexandria"]}, "unpaired_electrons": {"+1": 0, "0": 1}}, "structure": {"cell": {"a": 5.541, "c": 9.422}, "sites": [["Rb", "1a", 0, 0, 0], ["Rb", "4i", 0, 0.5, 0.2624], ["Li", "1b", 0, 0, 0.5], ["O", "2g", 0, 0, 0.3127], ["Te", "1c", 0.5, 0.5, 0]], "relaxed_in": "r²SCAN+rVV10", "starting_structure": "a calculated one from the Alexandria database"}, "ground_state": {"method": "r²SCAN+rVV10", "program": "our DFT code", "energy_above_hull_meV_per_atom": 41, "magnetic_order": "none"}, "notes_on_the_results": {"notes": ["Aligned by the mean electrostatic potential, HSE06's valence-band top lies 0.60 eV below r²SCAN+rVV10's, and its conduction-band bottom 0.41 eV above r²SCAN+rVV10's, whose gap is 0.94 eV with the supercell's settings. These values leave out spin–orbit coupling, which hardly changes the ground state's gap. Unless it is said below, a deep level stays put while those edges move, so its depth changes by that edge's shift.", "It isn't clear whether one of its orbitals shifts with a band edge from r²SCAN to HSE06, which leaves its donor level (between 0.10 and 0.41 eV below the conduction-band bottom) unsettled.", "At a charge of +1, it has 5 Rb at 2.86 to 2.94 Å, where Te had 12 Rb at 3.71 to 3.92 Å (of which 7 Rb are now 4.21 to 5.32 Å away), and lies 1.2 Å off the site. At a charge of 0, with one unpaired electron and 48% of the atoms' spin on four Rb, it has 4 Rb at 2.71 Å, where Te had 12 Rb at 3.71 to 3.92 Å (of which 8 Rb are now 4.51 to 5.50 Å away), and lies 2.1 Å off the site.", "These energies put the crystal 41 meV per atom above its competing phases of other formulas, so it is taken as level with them, which narrows the chemical potentials' range or fixes them.", "At a charge of 0 the defect can capture a hole from the valence-band top, which frees 1.55 eV. Its luminescence isn't settled, since its level (+1/0) turns on whether one of its orbitals moves with a band edge, which is in doubt, so these numbers are only for information. The atoms then rearrange, by 14.3 amu^½ Å in mass-weighted distance, and give 0.60 eV to phonons, so the emission peaks at 0.95 eV. Of that relaxation, 0.29 eV is the correction for the cell's size, mostly for the ions' polarisation beyond it. The motion and its forces are only those within the cell. An atom moves by 1.5 Å or more, so that distance is too long if a like site lies nearer. By the forces that set off that motion, the phonons' mean energy is 18 meV, and so the Huang–Rhys factor is 33. That makes the band 0.25 eV wide at half its height in the cold, and 0.42 eV at 300 K. The two states' parabolas cross 0.38 eV up, which is the classical barrier to capture without light. Any error in HSE06's gap passes into these energies.", "At a charge of −1 the extra electrons spread widely from each of the search's usual starting structures that settled in PBEsol, whose conduction band lies too low. So three distorted starting structures were relaxed again at a k-point where that band lies 0.52 eV higher. None gave a settled structure with those electrons localised in the gap. A DX centre isn't ruled out.", "These numbers aren't settled, and are only for information. With the Fermi level at the valence-band top, the formation energy came out at 0.95 eV at a charge of 0. Counted from the valence-band top, the runs put the level (+1/0) at 1.55 eV.", "F₂ and O₂ are taken as no richer than at 1000 K and 1 bar, and all else is at 0 K. With the Fermi level less than 0.60 eV above the valence-band top its energy is below zero, so it would form until it had pushed the Fermi level back.", "At a charge of −1, where it isn't stable, the last carriers may be the band's own, which only so small a cell holds near the defect. At a charge of 0 it has moved so far that it is really an interstitial beside a vacancy. Only the nearest neighbours are listed, so longer bonds may be left out."], "on_the_method": {"known_error": "Twenty donors' levels were 0.15 eV from measured ones on average, but the seven deeper than 0.1 eV were 0.4 off and the worst 1.4; formation energies were 0.5 eV off for Schottky and Frenkel pairs, nearly all in halides, and a like calculation of neutral oxygen vacancies was 0.8 eV off."}}, "run_times": {"this_property": ["Our DFT code, r²SCAN single point, 2 runs (9 atoms): 4 s (36 k-points) and 12 s (128 k-points) on 4 vCPUs.", "Our DFT code, r²SCAN single point with band energies, 3 runs (9 atoms): from 4 s (36 k-points, bands at 13 k-points) to 14 s (64 k-points, bands at 4 k-points) on 4 vCPUs, summing to 32 s.", "Our DFT code, HSE06 single point with band energies (9 atoms, 75 k-points, bands at 1 k-point): 70 s on 16 vCPUs (Intel Xeon).", "Our DFT code, r²SCAN DFPT Γ-point phonons, permittivity and Born charges with their ground state (9 atoms, 72 k-points, further k-points of its own for the field's response): 58 s on 16 vCPUs (AMD EPYC).", "pydefect, finite-size charge corrections, 11 runs: 1 to 2 s each on 4 vCPUs (AMD EPYC), summing to 21 s.", "Its runs, timed or not, include those on the perfect crystal, and any on an element, but not those behind its hull of competing phases."]}}